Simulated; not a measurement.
{"formula": "InTa(PO4)2", "space_group": "C2/m", "property": "effective masses", "method": {"name": "r²SCAN without spin–orbit coupling or phonons, as the bare bands' conductivity masses, averaged over each edge's carriers at 300 K", "program": "The DFT code and BoltzTraP2 26.3.1", "known_error": "We have no test on bands as narrow as its holes', whose masses depend strongly on the functional, and whose real carriers often hop as small polarons, while in our tests the electrons' masses of 12 semiconductors were 8% off HSE06's."}, "notes": ["A carrier's mass is the harmonic mean over directions.", "The distance to the next band is the least at one k-point, among the states within 0.1 eV of the edge.", "Spin–orbit coupling on its heavy atoms can change the masses markedly.", "Coordinates of k are in the reciprocal axes of the conventional cell.", "The remaining notes are on the crystal's structure and ground state.", "The gap in r²SCAN is typically 20 to 30% too narrow, by our tests."], "values": {"electron_mass_mₑ": 1.6, "electron_masses_by_direction_mₑ": {"along b": 0.69, "at 15° from a": 3.6, "at 15° from the normal to the ab plane": 6.0}, "electron_density_of_states_mass_mₑ": 2.2, "effective_density_of_conduction_states_at_300_K_per_cm3": 7.9e+19, "conduction_bottom_at": "zone-boundary point k = (0, 0, 0.5)", "distance_to_the_next_conduction_band_eV": 0.14, "hole_mass_mₑ": 4.7, "hole_masses_by_direction_mₑ": {"along a": 2.4, "along b": 7.4, "normal to the ab plane": 14}, "hole_density_of_states_mass_mₑ": 7.4, "effective_density_of_valence_states_at_300_K_per_cm3": 5.1e+20, "valence_top_at": "zone-boundary point k = (1, 0, −0.5)", "distance_to_the_next_valence_band_eV": 0.98}, "structure": {"cell": {"a": 8.621, "b": 5.242, "c": 8.384, "beta": 91.5}, "sites": [["In", "2a", 0, 0, 0], ["Ta", "2c", 0, 0, 0.5], ["P", "4i", 0.3518, 0, 0.7034], ["O", "4i", 0.2127, 0, 0.581], ["O", "4i", 0.3064, 0, 0.8722], ["O", "8j", 0.0491, 0.2633, 0.3411]], "relaxed_in": "r²SCAN", "starting_structure": "a calculated one from the Alexandria database"}, "ground_state": {"method": "r²SCAN", "program": "dft", "energy_above_hull_meV_per_atom": 76, "magnetic_order": "none"}, "run_times": {"this_property": ["r²SCAN single point with band energies, 2 runs (12 atoms, 48 k-points): 7 s (bands at 1 k-point) and 15 s (bands at 82 k-points) on 4 vCPUs (AMD EPYC).", "r²SCAN single point with band energies, 4 runs (12 atoms, 48 k-points): from 8 s (bands at 320 k-points) to 19 s (bands at 286 k-points) on 16 vCPUs (AMD EPYC), summing to 53 s.", "BoltzTraP2, band interpolation and Boltzmann transport (12 atoms, 4 bands, 584 irreducible k-points): 7 s on 4 vCPUs (AMD EPYC).", "Together these used 16 vCPU-minutes."]}}